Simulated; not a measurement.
{"formula": "AuIn2", "space_group": "Fm-3m", "property": "core-level shift in X-ray photoemission", "of": {"line": "In 3d", "reference": "indium, in space group 139"}, "method": {"name": "r²SCAN without spin–orbit coupling, with a core electron lifted to the Fermi level on one atom in a supercell of 24 atoms, and the valence electrons relaxed (ΔSCF). Our own script subtracts the reference crystal's result", "program": "VASP 6.6.1", "known_error": "In our tests on 43 lines of metals it missed the measured shifts by 0.3 eV on average, and Pd's and Pt's in intermetallics were about 0.6 too high."}, "notes": ["A positive shift is a higher binding energy than the reference's. The initial-state part is from the level's depth in the ground state, and the screening part is positive where the hole is screened less well than in the reference. Satellites, vibrations and surfaces are left out.", "The level's depth is from the crystal's own cell, and the screening part from two runs of the supercell with the same settings, with the hole and without. There the hole's atom is a species of its own, and the others may have softer PAW files.", "The reference was calculated at its measured structure."], "values": {"binding_energy_from_the_fermi_level_eV": 444.15, "binding_energy_shift_eV": 0.25, "initial_state_part_eV": 0.07, "screening_part_eV": 0.17, "counted_from": "the Fermi level", "reference_counted_from": "the Fermi level"}, "structure": {"cell": {"a": 6.571}, "sites": [["Au", "4a", 0, 0, 0], ["In", "8c", 0.25, 0.25, 0.25]], "relaxed_in": "r²SCAN", "starting_structure": "a measured one from the Crystallography Open Database"}, "ground_state": {"method": "r²SCAN", "program": "our DFT code", "energy_above_hull_meV_per_atom": 0, "magnetic_order": "none"}, "run_times": {"this_property": ["VASP, r²SCAN ground state with its core levels, 2 runs: 39 s (3 atoms, 14×14×14 k-mesh) and 42 s (1 atom, 20×20×20 k-mesh) on 16 vCPUs.", "VASP, r²SCAN ΔSCF core-level binding energy from a ground state and a core-hole run, 2 runs: 2.8 min (24 atoms, 4×4×4 k-mesh) and 4.8 min (27 atoms, 75 k-points) on 16 vCPUs (AMD EPYC).", "Together these used 2.4 vCPU-hours.", "Its runs, timed or not, include those on its reference."]}}